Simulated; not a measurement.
{"formula": "Rh3AgIn4", "space_group": "R-3m", "property": "optical response and colour of a metal", "method": {"name": "r²SCAN", "program": "dft", "known_error": "In our tests on 21 metals, its reflectance near 633 nm missed the measured one by 4 percentage points in the median, but by 19 to 28 in copper, TiN and AuAl₂, and in an earlier test by 38 in VN."}, "notes": ["The spectrum is that of independent particles, without local fields or spin–orbit coupling. The free electrons' damping isn't calculated, but taken as 0.1 eV. The transitions between bands are smeared by 0.1 eV, and their lifetimes, which would smooth peaks and dips, are left out.", "A reflectance is a flat surface's at normal incidence, and the colour is that of its mirror reflection in daylight. They and ε are means over polarisations. The film is free-standing and has that mean ε, and the sunlight is AM1.5G. The sphere is far smaller than the wavelength, and a value for a range is a mean over photon energy.", "The lowest plasmon is taken as the first energy at which ε₁ rises through zero with an ε₂ under 2, or under 5 if that zero is sharp. The strongest peak of energy loss can lie far higher. Over 8 eV ε₁ often grazes zero, so the plasmon can be many eV wide, and another zero could have counted. Its energy hasn't been tested against measurement."], "values": {"unscreened_plasma_energy_of_free_electrons_eV": 4.35, "least_unscreened_plasma_energy_over_polarisations_eV": 2.82, "polarisation_of_plasmon_and_onset": "across c", "lowest_plasmon_eV": 11.71, "interband_onset_eV": null, "reflectance_percent": {"450 nm": 37, "550 nm": 42, "633 nm": 49, "650 nm": 50}, "permittivity_at_633_nm": {"ε1": -2.7, "ε2": 10}, "interband_ε2": {"0.5 eV": 90, "0.75 eV": 77, "1 eV": 33, "1.25 eV": 17, "1.5 eV": 12, "2 eV": 9.9, "3 eV": 9.6, "5 eV": 9.0}, "plasmonic_quality_−ε1/ε2_at_633_nm": 0.27, "colour_CIELAB": {"L*": 71, "a*": 4, "b*": 7, "C*": 8}, "sunlight_absorbed_by_an_opaque_piece_percent": 41, "daylight_through_a_10_nm_film_percent": 42, "width_of_hyperbolic_range_eV": 0.0, "absorption_of_a_small_sphere_in_water_um2_per_um3": {"400 to 700 nm": 23, "700 to 1350 nm": 6.9}, "mean_interband_ε2_from_800_to_2500_nm": 44}, "structure": {"cell": {"a": 4.58, "c": 22.651}, "sites": [["Rh", "3a", 0, 0, 0], ["Rh", "6c", 0, 0, 0.2499], ["Ag", "3b", 0, 0, 0.5], ["In", "6c", 0, 0, 0.122], ["In", "6c", 0, 0, 0.372]], "relaxed_in": "r²SCAN", "starting_structure": "a calculated one from the Alexandria database"}, "ground_state": {"method": "r²SCAN", "program": "dft", "energy_above_hull_meV_per_atom": 79, "magnetic_order": "none"}, "notes_on_the_results": {"notes": ["The free electrons' plasma energy is 4.35 eV (4.9 across c and 2.8 along c). The plasmon is given for light polarised across c, where the crystal conducts best. That polarisation's ε₁ first rises through zero at 2.49 eV, but with an ε₂ of 8.6 that is too damped to count as a plasmon. The lowest zero that is sharp, or has little loss, is the plasmon at 11.71 eV.", "Up to 8 eV, the mean ε₂ of the transitions between bands has a local peak of 11 at 5.4 eV. For light polarised across c, the ε₂ of the transitions between bands is already over 1 at 0.3 eV, the lowest energy that is looked at, so no onset is given. A clear window, in which it stays under 1 just above the plasmon, is looked for only where the plasmon lies under 5 eV.", "At 633 nm, depending on the polarisation, it reflects 48% across c and 51% along c, a contrast of 3 points.", "The absorption of a small sphere of it in water has no strong, clear peak between 0.5 and 5 eV. The sphere's plasmon needs ε₁ near −3.5 and a small ε₂.", "From 0.3 eV, the lowest energy that is looked at, to 0.60 eV, ε₁ is negative for one polarisation and positive for another, and that is the widest of several such stretches. But to count as hyperbolic it has to be larger in size than ε₂ in both, and no such range is 0.05 eV wide. Within that stretch it comes nearest at 0.43 eV, where ε is −86 + 104i across c and 48 + 120i along c."]}, "run_times": {"this_property": ["r²SCAN single point with independent-particle optics (8 atoms, 500 k-points, 118 bands, k·p interpolation between the k-points): 68 s on 4 vCPUs (AMD EPYC)."]}}